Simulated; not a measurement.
{"formula": "AgZnGaSe3", "space_group": "Cm", "property": "surface energy and band edges", "of": {"face": "(1 1 2)", "terminations": ["AgZnGaSe2, with Se at 0.16 Å beneath it as cut", "Se, with AgZnGaSe2 at 0.16 Å beneath it as cut"]}, "method": {"name": "r²SCAN+rVV10 on a slab", "program": "dft"}, "notes": ["The slab's two sides differ, so its energy and stress are their means, and any pair of numbers is in the order of the terminations.", "The slab is bare and stoichiometric. A learned potential (PET-OMat) chose its cut.", "The remaining notes are on the crystal's structure and ground state.", "r²SCAN+rVV10 puts Cu's and Ag's filled d levels too high, so such a compound's gap is typically 0.6 to 1.1 eV too narrow, and can close."], "caution": "Some of these results are doubtful; see the notes after them.", "structure": {"cell": {"a": 13.524, "b": 3.984, "c": 5.9, "beta": 116.03}, "sites": [["Ag", "2a", 0, 0, 0], ["Zn", "2a", 0.3318, 0, 0.345], ["Ga", "2a", 0.6635, 0, 0.6589], ["Se", "2a", 0.1752, 0, 0.9169], ["Se", "2a", 0.4972, 0, 0.2873], ["Se", "2a", 0.8212, 0, 0.5713]], "relaxed_in": "r²SCAN+rVV10", "starting_structure": "a calculated one, made by putting other elements into a structure from the Materials Project or the Crystallography Open Database and relaxing it with the learned potential PET-OMat", "slab": {"atoms": 48, "thickness_A": 16.4, "surface_cell": {"a": 7.05, "b": 9.92, "gamma": 88.7}}}, "values": {"mean_surface_energy_J_per_m2": null, "ionisation_energy_eV": null, "electron_affinity_eV": null}, "ground_state": {"method": "r²SCAN+rVV10", "program": "dft", "energy_above_hull_meV_per_atom": 21, "magnetic_order": "none"}, "notes_on_the_results": {"notes": ["As cut, the slab has an electric field inside, from a polar cut or from charge that passes between its sides, and it wasn't relaxed. Another termination of this face needn't have one. Such a field tilts a slab's levels, and makes its energy depend on its thickness. So its figures are unreliable, and none is given as a value.", "The cut breaks 2.9 Ag–Se (2.62 to 2.63 Å), 2.9 Ga–Se (2.35 to 2.47 Å) and 2.9 Zn–Se (2.44 to 2.48 Å) bonds per nm², for the two new faces together."], "on_the_method": {"known_error": "None applies, since it gives no value."}}, "run_times": {"this_property": ["The learned potential PET-OMat, first guess at the structure, which DFT may not use (6 atoms): 7 s on 4 vCPUs (AMD EPYC).", "The learned potential PET-OMat, screening and relaxations of candidate slabs, 5 runs (at most 128 atoms): from 35 s (1 face) to 3.1 min (14 faces) on 16 vCPUs, summing to 6.0 min.", "r²SCAN+rVV10 relaxation in a fixed cell (36 atoms, 8 k-points, cell with vacuum, 5 steps): 5 s on one H100 GPU.", "r²SCAN+rVV10 relaxation in a fixed cell (54 atoms, 8 k-points, cell with vacuum, 5 steps): 89 s on 16 vCPUs (AMD EPYC).", "r²SCAN+rVV10 single point, 7 runs: from 16 s (6 atoms, 204 k-points) to 3.7 min (36 atoms, 15 k-points, cell with vacuum) on 4 vCPUs, summing to 7.9 min.", "r²SCAN+rVV10 single point, 21 runs: from 21 s (12 atoms, 112 k-points) to 7.0 min (72 atoms, 50 k-points, cell with vacuum) on 16 vCPUs (AMD EPYC), summing to 37 min.", "r²SCAN+rVV10 single point with band energies (54 atoms, 15 k-points, bands at 22 k-points, cell with vacuum): 2.8 min on 16 vCPUs (AMD EPYC).", "r²SCAN+rVV10 single point with band energies, 2 runs (6 atoms, 135 k-points, bands at 1 k-point): 17 s each on 4 vCPUs (AMD EPYC).", "HSE06 single point with band energies (6 atoms, 135 k-points, bands at 1 k-point): 52 s on 16 vCPUs (Intel Xeon).", "HSE06 single point (36 atoms, 6 k-points, cell with vacuum): 21 min on 16 vCPUs (AMD EPYC).", "Together these used 19 vCPU-hours and 5 s of an H100.", "These runs were for 8 cuts of its faces together."]}}